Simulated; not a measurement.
{"title": "Selective deposition: binding and first reactions of Ru(EtCp)₂ [bis(ethylcyclopentadienyl)ruthenium] on amorphous Si₃N₄ with 4.3 NH₂ and 4.3 NH per nm²", "notation": "A star marks what is bound to the surface. EtCp is ethylcyclopentadienyl.", "series": [{"series": "Selective deposition: Ru(EtCp)₂ [bis(ethylcyclopentadienyl)ruthenium] on each surface", "what_changes": "the surface"}, {"series": "Selective deposition: each precursor on amorphous Si₃N₄ with 4.3 NH₂ and 4.3 NH per nm²", "what_changes": "the precursor"}], "method": {"slab": "The slab was cut from a glass that learned NEP potentials quenched from the melt, and that r²SCAN+rVV10 relaxed to zero stress. Its lower part is held, and the cut bonds there are capped with H. The learned PET-MAD-S 1.6 annealed both the glass and the slab's top, and r²SCAN+rVV10 then chose among several forms. For this record DFT relaxed all but the 39 held atoms of the slab's 105 (Si₃₁N₄₆H₂₈), in a periodic cell of 10.73 by 10.87 Å at 87° (1.16 nm²) that is 32.5 Å high.", "dft": "Plane-wave PAW DFT, with a cutoff of 510 eV (around which the plane waves fade out), the Γ point alone, Gaussian smearing of 0.01 eV and a dipole correction. Each gas is one molecule in a box, at the same cutoff. Structures were converged on r²SCAN+rVV10's own forces, to 0.03 eV/Å unless a doubt says otherwise, by our optimiser, in which a learned potential only chooses the next point. Each energy is then a single point with a search for lower electronic states, magnetic ones included. The values in HSE06-D3(BJ), optB88-vdW, rev-vdW-DF2 and ωB97M-V are such single points on r²SCAN+rVV10's structures, and not those methods' own minima or saddles.", "search_for_poses": "Poses of the whole molecule were proposed by the learned potential PET-MAD-S 1.6.0 and another learned potential, from 240 starts and by brief heating. DFT relaxed 7 of the lowest. The bound state is the lowest that stayed whole, of those and of the reactions' own starts, and a lower one may exist.", "search_for_reactions": "The sorts of reaction were chosen by rule, from the molecule's groups and the face's sites. Each was searched with the potential PET-MAD (PET-MAD-S 1.6, learned from r²SCAN without spin), with D3(BJ) added, from many docked starts at a few sites of each kind and from the lowest poses, by climbing from half-made bonds and by driving them. A second search with a learned potential proposed further paths. DFT followed the likeliest paths of the likeliest sorts, going by their tops and by how firmly their products are held. A product is its own path's, and a lower one may lie at another site. A saddle has a negative curvature in DFT, and was followed down on both sides. No barrier was searched for between the gas, the bound state and a path's own start. A lower path, or another reaction altogether, may exist.", "warnings": "The optimiser's points go through the program's interface for dynamics, which can warn of a trajectory's energy whenever the search jumps to an unrelated structure. A real change of electronic state at a given structure shows against its single point, and is then listed as a doubt.", "states": "All of these are r²SCAN+rVV10's, unless a key names another method. An atom's number is its place in the cell, and a bonded neighbour is any atom within about 1.3 times the sum of the covalent radii, which at a saddle can be a mere contact. Energies count from the surface before the step, with any arriving gas far away. An imaginary wavenumber is from DFT's curvature along a direction that the optimiser's model gave, so its size is a lower limit. A slab's gap and edges are those of the whole thin slab at its k-points, surface states and underside included, so they aren't the material's own. Where a molecule has no bound empty level, its LUMO is a state of its box. The dipole is the whole cell's, and is positive where its positive end is on top. Lists of vibrations hold the other atoms still, and so can give a smaller imaginary one. Positions are those of the molecule and the atoms that hold it, with the vacuum along +z."}, "known_errors": ["This method's transition states missed our check against measurements: r²SCAN+rVV10 put 18 of 19, mostly of small molecules on silicon and metals, lower against the gas than experiments do, and was off by 0.38 eV on average (76% of their mean size, or 3.7 decades in a rate at 250 °C), and rev-vdW-DF2 by 0.30 eV (59%). A second check judged r²SCAN+rVV10's mean errors by pass marks that we fixed beforehand. Its measurements are mostly of small molecules, and its desorptions mostly of weakly bound ones, near 200 K. The 55 free-energy barriers to desorption from metals were 22% off, mostly too high, which passes, but is no better than guessing one value for all (rev-vdW-DF2 was 30% off, mostly too low, and misses). Without Au and Ag r²SCAN+rVV10's error is 32%, which would miss. The 31 on bare oxides and graphite were 18% off, which passes (rev-vdW-DF2 was 29% off, and misses). The 20 prefactors of desorption were 1.5 decades off, mostly too high, which only just passes, but is no better than guessing one value for all. The 16 free-energy barriers to a first reaction on metals were 26% off, mostly too low, which misses (rev-vdW-DF2 was 26% off, mostly too low, and misses). The 14 free-energy barriers to a layer's decomposition on metals were 51% off, mostly too high, which misses, and is no better than guessing one value for all (rev-vdW-DF2 was 50% off, and misses). The worst was four times too high, in a perfect layer that left its fragments no free site, and 3 more layers gave no value. The 10 chances that a precursor reacts at a collision were 4.2 decades off, too high in 8, which misses, and is no better than guessing one value for all (rev-vdW-DF2 was 4.0 decades off, too high in 8, and misses). About half of those references are our estimates from the dose that saturates a face, whereas the calculation is for its best site. The 12 chances that H₂ or CH₄ reacts at a collision with a metal were 1.6 decades off, too high in 12, which passes (rev-vdW-DF2 was 1.0 decades off, too high in 10, and passes). The 43 full layers' densities were 27% off, which misses. On metals the outcome was right for 42 of 43 molecules that react on heating, and 18 of 27 that leave whole, which misses. Another 5 of its slowest cases hadn't ended. No rate was checked for a precursor of Mo, Ru or Hf, on a native oxide, or for any precursor on a layer.", "In r²SCAN+rVV10, 39 bound states moved by 0.02 eV on average (1% of the binding), and by 0.2 eV at most. The tops of 34 fastest reactions moved by 0.11 eV (11% of the barrier): four were lower by 0.1 to 0.5 eV, and three were higher, the worst by 0.8 and 1.2 eV. Once a slower reaction's top fell by 0.5 eV, which made it the fastest. Both searches share their potentials and their rules for sites, so they can miss the same path.", "Outside the rates, energies are electronic ones, extrapolated to no smearing, with no zero-point, thermal or entropy terms and no spin–orbit coupling. They hold for this slab and coverage, and the slab's size wasn't varied for this case.", "The face is one ideal slab, without steps, defects or impurities other than any that its description names, and it carries one such molecule in each cell.", "These are calculated steps on ideal slabs, and no forecast of whether or where a film grows, even where the methods agree. A rule that we built on such steps called 22 of 50 published cases of selective deposition rightly (44%), where always saying “no selectivity” gets 25.", "The Si₃N₄ slab isn't in its lowest form. The values here count from the slab as it was prepared, unless they say otherwise."], "doubts": ["This is one patch of 1.2 nm² of one glass, whose sites differ from each other and from other patches'. Its top has tetrahedra that share an edge, which may be unusually reactive.", "Some of these results are doubtful; see the notes after them."], "binding": {"value": {"quantity": "adsorption energy, which is negative where it binds. With its sign turned it's the barrier to desorption, if none lies in the way of adsorption", "eV": {"r²SCAN+rVV10": -0.91, "HSE06-D3(BJ)": -1.05, "optB88-vdW": -1.08, "rev-vdW-DF2": -0.8, "ωB97M-V": -1.04}, "agreement": "The slab's 5 methods with dispersion agree on the sign, and span 0.28 eV, or 31% of r²SCAN+rVV10's value."}, "relaxed_poses_above_the_lowest_in_r²SCAN+rVV10_eV": "0.00, 0.01, 0.02, 0.03, 0.03, 0.03, 0.07. These are the relaxations' own energies, before any search for a lower magnetic state.", "held_by": "no bond or hydrogen bond, going by distances", "shortest_distances_Å": {"its H to the face's Si": 2.65}, "states": {"the surface alone": {"bonded_neighbours_Å": {"Si69": "N50 1.73, N70 1.74, N72 1.74, N57 1.78, Si59 2.41", "H101": "N100 1.01"}, "bader_charges_e": {"Si69": 3.18, "H101": 0.38}, "gap_eV": {"r²SCAN+rVV10": 3.77, "HSE06-D3(BJ)": 4.4}, "band_edges_from_the_vacuum_eV": {"r²SCAN+rVV10": {"highest_filled": -4.53, "lowest_empty": -0.76}, "HSE06-D3(BJ)": {"highest_filled": -5.15, "lowest_empty": -0.75}}, "dipole_e_Å": 0.48}, "the free molecule": {"bonded_neighbours_Å": {"Ru106": "10 C at 2.18 to 2.19", "C129": "H138 1.08, C128 1.43, C123 1.43, Ru106 2.18", "H130": "C123 1.08"}, "bader_charges_e": {"Ru106": 0.66, "C129": -0.11, "H130": 0.04}, "homo_lumo_gap_eV": {"r²SCAN+rVV10": 4.27, "HSE06-D3(BJ)": 5.01}}, "the bound molecule": {"bonded_neighbours_Å": {"Si69": "N50 1.73, N70 1.74, N72 1.74, N57 1.78, Si59 2.40", "H101": "N100 1.01", "Ru106": "10 C at 2.17 to 2.19", "C129": "H138 1.08, C123 1.43, C128 1.43, Ru106 2.18", "H130": "C123 1.08"}, "bader_charges_e": {"Si69": 3.17, "H101": 0.39, "Ru106": 0.66, "C129": -0.14, "H130": 0.06, "sum over the atoms from the gas": -0.01}, "gap_eV": {"r²SCAN+rVV10": 3.71, "HSE06-D3(BJ)": 4.36}, "dipole_e_Å": 0.51}}, "vibrations": {"method": "r²SCAN+rVV10, harmonic, with imaginary wavenumbers written as negative", "moving_atoms": "C14H18Ru", "zero_point_energy_less_the_reactants_eV": 0.02, "wavenumbers_per_cm": [3222, 3221, 3215, 3206, 3204, 3201, 3197, 3192, 3103, 3092, 3085, 3082, 3035, 3035, 3015, 3010, 2983, 2973, 1505, 1501, 1495, 1493, 1485, 1482, 1469, 1467, 1418, 1413, 1401, 1396, 1391, 1389, 1378, 1373, 1339, 1331, 1289, 1285, 1256, 1249, 1222, 1218, 1092, 1090, 1082, 1075, 1068, 1063, 1056, 1050, 1034, 1027, 995, 990, 918, 916, 908, 895, 867, 861, 857, 840, 835, 831, 820, 812, 791, 789, 645, 641, 614, 610, 601, 598, 476, 465, 433, 412, 403, 397, 367, 342, 290, 269, 248, 243, 192, 170, 122, 100, 94, 81, 64, 59, 48, 41, 38, 24, 13]}, "positions_Å": "N50 0.97 9.68 11.60; N57 3.04 7.99 12.13; Si59 -0.08 8.57 12.42; Si69 2.15 9.37 12.82; N70 2.96 10.83 13.30; N72 0.88 8.81 13.87; N100 7.09 7.71 14.05; H101 6.37 7.04 14.32; Ru106 3.11 7.22 17.16; C107 1.04 6.54 17.27; C108 1.77 5.95 18.34; C109 1.91 4.49 18.66; C110 1.95 3.59 17.43; C111 2.27 7.02 19.15; C112 1.85 8.26 18.58; C113 1.08 7.96 17.41; H114 0.53 6.00 16.47; H115 2.82 4.35 19.26; H116 1.07 4.19 19.29; H117 1.06 3.69 16.82; H118 2.03 2.54 17.73; H119 2.82 3.83 16.81; H120 2.87 6.90 20.05; H121 2.07 9.24 18.97; H122 0.63 8.69 16.76; C123 4.13 8.20 15.51; C124 4.90 8.39 16.71; C125 5.31 9.71 17.29; C126 4.38 10.86 16.92; C127 5.28 7.10 17.18; C128 4.77 6.11 16.27; C129 4.06 6.80 15.24; H130 3.70 9.00 14.93; H131 5.38 9.62 18.38; H132 6.32 9.94 16.94; H133 3.36 10.65 17.24; H134 4.35 11.02 15.84; H135 4.72 11.79 17.38; H136 5.87 6.90 18.06; H137 4.91 5.04 16.35; H138 3.56 6.35 14.39"}, "reactions": [{"sort": "exchange of its EtCp with the face's N–H", "equation": "N–H* + Ru(EtCp)₂ → N–Ru(EtCp)* + EtCpH", "reacting_bonds": {"where_the_path's_search_began": "at an NH₂ bonded to one Si, with that group's own hydrogen", "bonds_to_form": ["H99–C129", "Ru106–N97"], "bonds_to_break": ["N97–H99"], "bonds_free_to_break_or_stay": ["Ru106–C123", "Ru106–C124", "Ru106–C127", "Ru106–C128", "Ru106–C129"]}, "outcome": "One saddle was found on the path. Another proposed path has a saddle 0.18 eV lower in r²SCAN+rVV10, but was passed over, as its product was poorer or its other stages higher or not found.", "doubts": ["Some of these results are doubtful; see the notes after them."], "values": [{"quantity": "barrier, from the bound molecule to the highest saddle", "eV": {"r²SCAN+rVV10": 2.53, "HSE06-D3(BJ)": 2.73, "optB88-vdW": 2.37, "rev-vdW-DF2": 2.42, "ωB97M-V": 3.03}, "agreement": "The slab's 5 methods with dispersion span 0.66 eV, or 26% of r²SCAN+rVV10's value."}, {"quantity": "energy of the highest saddle, from the reactants apart", "eV": {"r²SCAN+rVV10": 1.61, "HSE06-D3(BJ)": 1.68, "optB88-vdW": 1.29, "rev-vdW-DF2": 1.62, "ωB97M-V": 1.99}, "agreement": "The slab's 5 methods with dispersion agree on the sign, and span 0.70 eV, or 43% of r²SCAN+rVV10's value."}, {"quantity": "reaction energy with all the products on the surface, from the reactants apart", "eV": {"r²SCAN+rVV10": 1.08, "HSE06-D3(BJ)": 1.16, "optB88-vdW": 0.74, "rev-vdW-DF2": 1.11, "ωB97M-V": 1.34}, "agreement": "The slab's 5 methods with dispersion agree on the sign, and span 0.60 eV, or 56% of r²SCAN+rVV10's value."}, {"quantity": "reaction energy with the by-product in the gas, from the reactants apart", "eV": {"r²SCAN+rVV10": 1.74, "HSE06-D3(BJ)": 1.69, "optB88-vdW": 1.47, "rev-vdW-DF2": 1.67, "ωB97M-V": 1.82}, "agreement": "The slab's 5 methods with dispersion agree on the sign, and span 0.35 eV, or 20% of r²SCAN+rVV10's value."}, {"quantity": "desorption energy of the by-product, which includes the surface's relaxation afterwards, with no barrier searched for", "eV": {"r²SCAN+rVV10": 0.66, "HSE06-D3(BJ)": 0.54, "optB88-vdW": 0.74, "rev-vdW-DF2": 0.56, "ωB97M-V": 0.48}, "agreement": "The slab's 5 methods with dispersion agree on the sign, and span 0.26 eV, or 39% of r²SCAN+rVV10's value."}], "notes": ["Where two minima follow each other on the path, the saddle between them wasn't located. They can differ in conformation or in bonding."], "states": [{"state": "the path's start", "is": "a minimum", "energy_eV": -0.92, "lengths_Å": {"H99–C129": 2.89, "Ru106–N97": 3.66, "N97–H99": 1.01, "Ru106–C123": 2.2, "Ru106–C124": 2.19, "Ru106–C127": 2.17, "Ru106–C128": 2.18, "Ru106–C129": 2.19}, "bonded_neighbours_Å": {"N97": "H99 1.01, H98 1.01, Si63 1.71", "H99": "N97 1.01", "Ru106": "10 C at 2.17 to 2.20", "C123": "H130 1.08, C129 1.43, C124 1.43, Ru106 2.20", "C124": "C127 1.43, C123 1.43, C125 1.49, Ru106 2.19", "C127": "H136 1.08, C128 1.43, C124 1.43, Ru106 2.17", "C128": "H137 1.08, C127 1.43, C129 1.43, Ru106 2.18", "C129": "H138 1.08, C128 1.43, C123 1.43, Ru106 2.19"}, "bader_charges_e": {"N97": -1.59, "H99": 0.39, "Ru106": 0.65, "C123": -0.14, "C124": -0.09, "C127": -0.12, "C128": -0.12, "C129": -0.12, "sum over the atoms from the gas": -0.01}, "gap_eV": {"r²SCAN+rVV10": 3.76, "HSE06-D3(BJ)": 4.38}, "dipole_e_Å": 0.55}, {"state": "intermediate 1", "is": "a minimum", "energy_eV": 0.76, "lengths_Å": {"H99–C129": 2.04, "Ru106–N97": 2.33, "N97–H99": 1.03, "Ru106–C123": 3.07, "Ru106–C124": 2.4, "Ru106–C127": 2.14, "Ru106–C128": 2.52, "Ru106–C129": 3.14}}, {"state": "the saddle", "is": "a saddle", "energy_eV": 1.61, "lengths_Å": {"H99–C129": 1.29, "Ru106–N97": 2.11, "N97–H99": 1.43, "Ru106–C123": 3.17, "Ru106–C124": 2.69, "Ru106–C127": 2.17, "Ru106–C128": 2.36, "Ru106–C129": 3.02}, "angles_deg": {"N97–H99–C129": 149, "Ru106–C129–H99": 59, "H99–N97–Ru106": 92, "C123–Ru106–N97": 71, "C124–Ru106–N97": 96, "C127–Ru106–N97": 109, "C128–Ru106–N97": 80, "C129–Ru106–N97": 58}, "imaginary_wavenumber_per_cm": 1000, "bonded_neighbours_Å": {"N97": "H98 1.03, Si63 1.75, Ru106 2.11", "H99": "C129 1.29", "Ru106": "N97 2.11, C107 2.12, C108 2.15, C111 2.16, C112 2.17, C127 2.17, C113 2.18, C128 2.36", "C123": "H130 1.08, C124 1.38, C129 1.44", "C124": "C123 1.38, C127 1.45, C125 1.50", "C127": "H136 1.08, C128 1.42, C124 1.45, Ru106 2.17", "C128": "H137 1.08, C127 1.42, C129 1.48, Ru106 2.36", "C129": "H138 1.09, H99 1.29, C123 1.44, C128 1.48"}, "bader_charges_e": {"N97": -1.56, "H99": 0.29, "Ru106": 0.79, "C123": -0.07, "C124": -0.09, "C127": -0.13, "C128": -0.14, "C129": -0.14}, "gap_eV": {"r²SCAN+rVV10": 2.23, "HSE06-D3(BJ)": 3.24}, "dipole_e_Å": 0.53}, {"state": "the path's end", "is": "a minimum", "energy_eV": 1.08, "lengths_Å": {"H99–C129": 1.09, "Ru106–N97": 2.0, "N97–H99": 2.43, "Ru106–C123": 3.34, "Ru106–C124": 2.91, "Ru106–C127": 2.15, "Ru106–C128": 2.21, "Ru106–C129": 3.1}, "bonded_neighbours_Å": {"N97": "H98 1.02, Si63 1.75, Ru106 2.00", "H99": "C129 1.09", "Ru106": "N97 2.00, C107 2.11, C127 2.15, C108 2.18, C113 2.19, C128 2.21, C112 2.21, C111 2.22", "C123": "H130 1.08, C124 1.35, C129 1.49", "C124": "C123 1.35, C127 1.47, C125 1.49", "C127": "H136 1.08, C128 1.42, C124 1.47, Ru106 2.15", "C128": "H137 1.08, C127 1.42, C129 1.52, Ru106 2.21", "C129": "H99 1.09, H138 1.10, C123 1.49, C128 1.52"}, "bader_charges_e": {"N97": -1.57, "H99": 0.04, "Ru106": 0.83, "C123": -0.08, "C124": -0.05, "C127": -0.12, "C128": -0.14, "C129": 0.03}, "gap_eV": {"r²SCAN+rVV10": 2.0, "HSE06-D3(BJ)": 3.02}, "dipole_e_Å": 0.67}, {"state": "the surface after the step", "is": "a minimum", "lengths_Å": {"Ru106–N97": 1.99}, "bonded_neighbours_Å": {"N97": "H98 1.02, Si63 1.71, Ru106 1.99", "Ru106": "N97 1.99, N103 2.27, C111 2.10, C112 2.10, C108 2.12, C113 2.12, C107 2.18"}, "bader_charges_e": {"N97": -1.64, "Ru106": 0.78}, "gap_eV": {"r²SCAN+rVV10": 2.25, "HSE06-D3(BJ)": 3.44}, "band_edges_from_the_vacuum_eV": {"r²SCAN+rVV10": {"highest_filled": -3.89, "lowest_empty": -1.64}, "HSE06-D3(BJ)": {"highest_filled": -4.54, "lowest_empty": -1.1}}, "dipole_e_Å": 0.32, "other_bonds_since_the_reactants": "N103–Ru106 formed"}, {"state": "the leaving gas", "is": "a molecule of C₇H₁₀", "lengths_Å": {"H99–C129": 1.1}, "bonded_neighbours_Å": {"H99": "C129 1.10", "C123": "H130 1.08, C124 1.35, C129 1.50", "C124": "C123 1.35, C127 1.47, C125 1.49", "C127": "H136 1.08, C128 1.34, C124 1.47", "C128": "H137 1.08, C127 1.34, C129 1.50", "C129": "H138 1.10, H99 1.10, C128 1.50, C123 1.50"}, "bader_charges_e": {"H99": 0.02, "C123": -0.06, "C124": -0.03, "C127": -0.05, "C128": -0.05, "C129": 0.03}, "homo_lumo_gap_eV": {"r²SCAN+rVV10": 4.2, "HSE06-D3(BJ)": 5.06}}], "vibrations_at_its_top": {"method": "r²SCAN+rVV10, harmonic, with imaginary wavenumbers written as negative", "moving_atoms": "C14H20NRu", "zero_point_energy_less_the_reactants_eV": -0.12, "wavenumbers_per_cm": [3377, 3238, 3226, 3211, 3191, 3191, 3180, 3161, 3128, 3105, 3099, 3092, 3083, 3039, 3026, 3017, 3011, 2991, 2984, 1563, 1511, 1502, 1500, 1491, 1489, 1483, 1473, 1469, 1415, 1413, 1409, 1399, 1390, 1390, 1379, 1338, 1336, 1332, 1289, 1288, 1279, 1249, 1245, 1224, 1203, 1125, 1093, 1087, 1078, 1078, 1073, 1058, 1057, 1032, 1027, 1013, 1002, 990, 938, 919, 911, 906, 897, 855, 844, 841, 839, 826, 816, 786, 779, 765, 749, 712, 684, 643, 637, 623, 587, 581, 486, 466, 443, 429, 403, 380, 369, 343, 304, 281, 248, 240, 233, 210, 186, 152, 117, 111, 100, 90, 82, 77, 62, 54, 46, 36, 30, -1002]}, "positions_Å": {"the saddle": "Si63 1.46 4.30 12.46; N97 1.55 5.20 13.95; H98 1.16 6.11 13.67; H99 2.97 5.38 14.05; Ru106 1.30 5.37 16.04; C107 -0.44 4.34 16.69; C108 0.33 4.72 17.85; C109 0.87 3.80 18.90; C110 1.40 2.48 18.38; C111 0.40 6.14 17.85; C112 -0.33 6.64 16.72; C113 -0.88 5.53 16.02; H114 -0.69 3.33 16.41; H115 1.65 4.33 19.46; H116 0.06 3.61 19.62; H117 0.63 1.92 17.85; H118 1.76 1.85 19.20; H119 2.23 2.64 17.69; H120 0.93 6.74 18.58; H121 -0.44 7.68 16.44; H122 -1.44 5.58 15.11; C123 4.00 6.79 15.22; C124 3.46 6.90 16.48; C125 3.25 8.16 17.27; C126 3.85 9.41 16.64; C127 3.24 5.56 16.99; C128 3.54 4.65 15.95; C129 4.03 5.42 14.78; H130 4.25 7.64 14.59; H131 2.17 8.33 17.42; H132 3.66 8.01 18.27; H133 3.39 9.65 15.68; H134 4.93 9.27 16.46; H135 3.72 10.27 17.29; H136 3.16 5.33 18.05; H137 3.68 3.59 16.07; H138 4.84 5.04 14.16", "the surface after the step": "Si63 1.45 4.25 12.41; N97 1.45 4.82 14.02; H98 1.55 5.83 14.08; N103 0.91 1.86 14.85; Ru106 1.60 3.83 15.74; C107 1.84 3.04 17.76; C108 3.06 3.60 17.26; C109 4.38 2.91 17.14; C110 4.30 1.50 16.57; C111 2.81 5.01 16.99; C112 1.44 5.28 17.25; C113 0.83 4.04 17.70; H114 1.69 2.01 18.05; H115 5.03 3.53 16.51; H116 4.86 2.88 18.12; H117 3.69 0.85 17.21; H118 5.29 1.04 16.50; H119 3.85 1.50 15.58; H120 3.54 5.71 16.63; H121 0.94 6.23 17.14; H122 -0.20 3.92 18.00"}, "notes_on_the_results": {"doubts": ["Intermediate 1 lies 1.68 eV above the path's start. No path up to it was converged, so a higher saddle may lie there."]}}], "rates": {"about": "Rates are by transition-state theory, from each named method's energies on r²SCAN+rVV10's structures, with a value for each temperature. The spread is the range of the methods' logarithms. rev-vdW-DF2 and optB88-vdW are close kin, so their agreement shows little. Gases are ideal, with their translation, rigid rotation, symmetry number and spin. Calculated vibrations are r²SCAN+rVV10's harmonic ones, of the whole molecule and of the surface's light atoms that it engages. A small imaginary one counts as real, and any under 50 cm⁻¹ is raised to that. Every site is taken to cover 0.2 nm², to match the calculated one, to ignore its neighbours and to trap each molecule that strikes it while it's empty. Desorption follows from that by detailed balance. “At once” marks a constant over kT/h, about 10¹³ s⁻¹, where this theory fails and no spread is given. A reaction's rate is how fast an unreacted site is converted for good, if that were its only reaction. A product can fall back until its by-product leaves, or until a further step uses it up, which is assumed to take a second. Only the time that a site spends unreacted is counted, so a rate can exceed that step's. The rate includes the wait for a molecule, so it can't exceed the collisions, and methods that all reach that limit may still differ on the barrier. Tunnelling, other conformers and a weakly bound molecule's free gliding are left out, so the spread isn't the whole error. These are single steps on an ideal face, and not rates of growth.", "celsius": [150, 250, 350, 450], "gas_pressure_Pa": 10, "log10_collisions_with_a_site_per_second": [4.2, 4.1, 4.1, 4.1], "the_whole_molecule": {"vibrations": "calculated", "entropy_of_adsorption_J_per_mol_K_at_250_C_and_1_bar": -185, "desorption": {"log10_prefactor_per_second_at_250_C": 17.6, "arrhenius_activation_energy_eV_at_250_C": {"r²SCAN+rVV10": 0.81, "rev-vdW-DF2": 0.69, "optB88-vdW": 0.97, "HSE06-D3(BJ)": 0.94, "ωB97M-V": 0.93}, "log10_rate_constant_per_second": {"r²SCAN+rVV10": [8.0, 9.8, 11.0, 11.9], "rev-vdW-DF2": [9.3, 10.9, 12.0, 12.7], "optB88-vdW": [6.0, 8.2, 9.7, 10.8], "HSE06-D3(BJ)": [6.3, 8.5, 9.9, 11.0], "ωB97M-V": [6.5, 8.6, 10.0, 11.1], "spread": [3.3, 2.7, 2.3, 1.9]}}, "log10_share_of_sites_taken_if_it_did_not_react": {"r²SCAN+rVV10": [-3.8, -5.7, -7.0, -7.9], "rev-vdW-DF2": [-5.1, -6.8, -7.9, -8.6], "optB88-vdW": [-1.8, -4.1, -5.6, -6.7], "HSE06-D3(BJ)": [-2.2, -4.4, -5.8, -6.9], "ωB97M-V": [-2.3, -4.5, -6.0, -7.0], "spread": [3.3, 2.7, 2.3, 1.9]}}, "reactions": [{"equation": "N–H* + Ru(EtCp)₂ → N–Ru(EtCp)* + EtCpH", "vibrations": "calculated", "over_its_transition_state_from_the_bound_molecule": {"log10_prefactor_per_second_at_250_C": 12.3, "arrhenius_activation_energy_eV_at_250_C": {"r²SCAN+rVV10": 2.39, "rev-vdW-DF2": 2.29, "optB88-vdW": 2.24, "HSE06-D3(BJ)": 2.59, "ωB97M-V": 2.89}, "log10_rate_constant_per_second": {"r²SCAN+rVV10": [-16.2, -10.8, -7.1, -4.4], "rev-vdW-DF2": [-15.0, -9.8, -6.2, -3.7], "optB88-vdW": [-14.4, -9.3, -5.8, -3.3], "HSE06-D3(BJ)": [-18.6, -12.7, -8.7, -5.8], "ωB97M-V": [-22.1, -15.6, -11.1, -7.9], "spread": [7.7, 6.3, 5.3, 4.6]}}, "log10_reverse_rate_constant_per_second": {"r²SCAN+rVV10": [8.3, 9.3, 9.9, 10.4], "rev-vdW-DF2": [8.5, 9.4, 10.0, 10.5], "optB88-vdW": [8.0, 9.0, 9.7, 10.2], "HSE06-D3(BJ)": [8.4, 9.3, 10.0, 10.4], "ωB97M-V": [6.9, 8.1, 8.9, 9.5], "spread": [1.6, 1.3, 1.1, 1.0]}, "desorption_of_its_by_product": {"log10_rate_constant_per_second": {"r²SCAN+rVV10": [12.0, "at once", "at once", "at once"], "rev-vdW-DF2": ["at once", "at once", "at once", "at once"], "optB88-vdW": [11.1, 12.5, "at once", "at once"], "HSE06-D3(BJ)": ["at once", "at once", "at once", "at once"], "ωB97M-V": ["at once", "at once", "at once", "at once"]}}, "log10_chance_that_a_colliding_molecule_reacts_before_it_leaves": {"r²SCAN+rVV10": [-24.2, -20.6, -18.1, -16.3], "rev-vdW-DF2": [-24.3, -20.7, -18.2, -16.4], "optB88-vdW": [-20.4, -17.5, -15.5, -14.1], "HSE06-D3(BJ)": [-24.9, -21.2, -18.6, -16.8], "ωB97M-V": [-28.6, -24.2, -21.1, -18.9], "spread": [8.2, 6.7, 5.6, 4.8]}, "log10_rate_per_site_per_second": {"r²SCAN+rVV10": [-20.0, -16.4, -14.0, -12.2], "rev-vdW-DF2": [-20.1, -16.5, -14.1, -12.3], "optB88-vdW": [-16.2, -13.4, -11.4, -10.0], "HSE06-D3(BJ)": [-20.8, -17.1, -14.5, -12.7], "ωB97M-V": [-24.4, -20.1, -17.0, -14.8], "spread": [8.2, 6.7, 5.6, 4.8]}}]}, "notes_on_the_results": {"doubts": ["The bound molecule comes within 2.7 Å of its periodic image, so its energy includes that contact."]}, "run_times": ["placing of the adsorbate's starts, by geometry alone: 4 s on 4 vCPUs (AMD EPYC).", "relaxations with a learned potential, and not DFT, 2 runs (138 atoms): 1 to 81 s each on one shared H100.", "anneals by molecular dynamics, and relaxations with a learned potential, and not DFT, 2 runs (121 to 138 atoms): 34 to 67 s each on one shared H100.", "search for poses with the learned potential PET-MAD-S 1.6.0 and D3 (138 atoms): 1,550 s on 16 vCPUs (Intel Xeon).", "r²SCAN+rVV10 relaxation, with the learned potential PET-MAD choosing the steps, 12 runs (105 to 138 atoms): 31 to 159 s each on 16 vCPUs (AMD EPYC).", "r²SCAN+rVV10 single point, with a search for lower electronic states, 10 runs (105 to 138 atoms): 36 to 101 s each on 16 vCPUs (AMD EPYC).", "r²SCAN+rVV10 relaxation of a molecule in the DFT code, with the learned potential PET-MAD choosing the steps (33 atoms): 253 s on 16 vCPUs (AMD EPYC).", "r²SCAN+rVV10 single point of a molecule in the DFT code, with a search for lower electronic states (33 atoms): 33 s on 16 vCPUs (AMD EPYC).", "search for the step's paths with the learned potential PET-MAD and D3(BJ) (138 atoms): 7,864 s on 16 vCPUs (AMD EPYC).", "first guesses at the step's saddles with the learned potential PET-MAD and D3(BJ) (138 atoms): 555 s on 16 vCPUs (AMD EPYC).", "searches for saddles and their ends with a learned potential, and not DFT, 3 runs (138 atoms): 35 to 394 s each on one shared H100.", "turning groups about their bonds, with no energies: 3 s on 4 vCPUs (Intel Xeon).", "checks of the proposed structures with the learned potential PET-MAD and D3(BJ) (138 atoms): 2,520 s on 8 vCPUs (AMD EPYC).", "r²SCAN+rVV10 search for saddles and their ends in the DFT code, with the learned potential PET-MAD choosing the steps (138 atoms): 1,418 s on 16 vCPUs (AMD EPYC).", "r²SCAN+rVV10 search for saddles and their ends in the DFT code, with the learned potential PET-MAD choosing the steps, 2 runs (138 atoms): 88 to 91 s each on one H200.", "r²SCAN+rVV10 relaxation of a molecule in the DFT code, with the learned potential PET-MAD choosing the steps (17 atoms): 32 s on 8 vCPUs (AMD EPYC).", "r²SCAN+rVV10 single point of a molecule in the DFT code, with a search for lower electronic states (17 atoms): 41 s on 8 vCPUs (AMD EPYC).", "rev-vdW-DF2 single point of a molecule in the DFT code, with a search for lower electronic states (33 atoms): 31 s on 16 vCPUs (Intel Xeon).", "optB88-vdW single point of a molecule in the DFT code, with a search for lower electronic states (33 atoms): 23 s on 16 vCPUs (AMD EPYC).", "HSE06-D3(BJ) single point of a molecule in the DFT code, with a search for lower electronic states (33 atoms): 11 s on one H200.", "ωB97M-V single point of a molecule in the DFT code, with a search for lower electronic states (33 atoms): 17 s on one H200.", "rev-vdW-DF2 single point of a molecule in the DFT code, with a search for lower electronic states (17 atoms): 35 s on 8 vCPUs (Intel Xeon).", "optB88-vdW single point of a molecule in the DFT code, with a search for lower electronic states (17 atoms): 21 s on 8 vCPUs (AMD EPYC).", "HSE06-D3(BJ) single point of a molecule in the DFT code, with a search for lower electronic states (17 atoms): 30 s on 8 vCPUs (AMD EPYC).", "ωB97M-V single point of a molecule in the DFT code, with a search for lower electronic states (17 atoms): 86 s on 8 vCPUs (AMD EPYC).", "rev-vdW-DF2 single point, with a search for lower electronic states, 2 runs (105 to 138 atoms): 25 to 35 s each on 16 vCPUs (AMD EPYC).", "optB88-vdW single point, with a search for lower electronic states, 2 runs (105 to 138 atoms): 31 to 55 s each on 16 vCPUs (AMD EPYC, Intel Xeon).", "HSE06-D3(BJ) single point, with a search for lower electronic states, 2 runs (105 to 138 atoms): 18 to 20 s each on one H200.", "ωB97M-V single point, with a search for lower electronic states (105 atoms): 30 s on one H100.", "rev-vdW-DF2 single points on 4 structures in the DFT code, with a search for lower electronic states (138 atoms): 238 s on 16 vCPUs (AMD EPYC).", "optB88-vdW single points on 4 structures in the DFT code, with a search for lower electronic states (138 atoms): 206 s on 16 vCPUs (AMD EPYC).", "HSE06-D3(BJ) single points on 4 structures in the DFT code, with a search for lower electronic states (138 atoms): 69 s on one H200.", "ωB97M-V single points on 4 structures in the DFT code, with a search for lower electronic states (138 atoms): 110 s on one H200.", "r²SCAN+rVV10 force constants by finite differences in the DFT code, 14 runs (33 to 138 atoms): 175 to 1,744 s each on 16 vCPUs (AMD EPYC, Intel Xeon).", "ωB97M-V single point, with a search for lower electronic states (138 atoms): 38 s on one H200.", "r²SCAN+rVV10 force constants by finite differences in the DFT code (17 atoms): 374 s on 8 vCPUs (AMD EPYC)."]}